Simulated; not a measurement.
{"formula": "Ca3MnN4", "space_group": "Pnma", "property": "dielectric response", "method": {"name": "PBEsol+U (U = 3.9 eV on Mn) perturbation theory, at 0 K", "program": "dft", "known_error": "In our tests of PBEsol on magnetic insulators, nearly all with a U, the electronic permittivity was typically 17% above the measured one (17 crystals, whose mean errors ran from 5 to 40%), and the static one typically 15% off, mostly too high, and at worst by about 43% (19, many measured at room temperature)."}, "notes": ["HSE06, or a U, can also open a gap in a crystal that is really a metal, and an insulator's response then doesn't apply to it.", "The remaining notes are on the crystal's structure and ground state.", "r²SCAN can give a metal moments that are too large, or that the real one lacks, and can choose the wrong order."], "caution": "Some of these results are doubtful; see the notes after them.", "values": {"static_permittivity": null, "electronic_permittivity": null, "ionic_permittivity": null, "refractive_index": null, "principal_refractive_indices": null, "birefringence": null, "reflectance_below_the_gap": null, "electronic_polarisability_Å3_per_formula_unit": null, "static_permittivity_tensor": null, "electronic_permittivity_tensor": null, "born_charges_e": null, "infrared_active_frequencies_cm-1": null, "permittivity_that_each_adds": null, "other_optical_frequencies_cm-1": null, "highest_polar_longitudinal_frequency_cm-1": null}, "structure": {"cell": {"a": 7.02, "b": 8.268, "c": 7.37}, "sites": [["Ca", "4c", 0.1461, 0.25, 0.0547], ["Ca", "8d", 0.0572, 0.5436, 0.2825], ["Mn", "4c", 0.2154, 0.25, 0.509], ["N", "4c", 0.192, 0.25, 0.7449], ["N", "4c", 0.4921, 0.25, 0.0861], ["N", "8d", 0.1685, 0.5747, 0.953]], "relaxed_in": "r²SCAN", "starting_structure": "a calculated one from the Alexandria database"}, "ground_state": {"method": "r²SCAN", "program": "dft", "energy_above_hull_meV_per_atom": 31, "magnetic_order": "ferromagnetic"}, "notes_on_the_results": {"notes": ["No permittivity is given. In r²SCAN the gap is under 0.3 eV, so the crystal was relaxed again in PBEsol+U, with a U of 3.9 eV on Mn. These results are for that crystal, and the structure that is given is the one from which it began. The new cell is 2.1% smaller. In PBEsol+U the crystal has no gap, so it screens a steady field completely.", "The crystal has no gap in r²SCAN, and a separate run found one of 0.84 eV in HSE06.", "The remaining notes are on the crystal's structure and ground state.", "Without a U, r²SCAN may turn an insulating nitride with moments into a metal: in our tests HSE06 opened a gap of over 0.3 eV in 12 of 40 such metals."]}, "run_times": {"this_property": ["r²SCAN+U single point, 4 runs (32 atoms, 24 k-points, spin-polarised): 42 to 77 s each on 4 vCPUs (Intel Xeon), summing to 3.6 min.", "r²SCAN+U single point (32 atoms, 200 k-points, spin-polarised): 63 s on 16 vCPUs (Intel Xeon).", "r²SCAN+U search for the lowest filling of the orbitals (32 atoms, 8 k-points, spin-polarised, light settings): 7.0 min on 4 vCPUs (Intel Xeon).", "r²SCAN+U relaxation (32 atoms, 96 k-points, spin-polarised, 6 steps): 81 s on 16 vCPUs (Intel Xeon).", "PBEsol+U single point, 4 runs (32 atoms, 24 k-points, spin-polarised): 32 to 71 s each on 4 vCPUs (Intel Xeon), summing to 3.2 min.", "PBEsol+U single point (32 atoms, 216 k-points, spin-polarised): 40 s on 16 vCPUs (Intel Xeon).", "PBEsol+U search for the lowest filling of the orbitals (32 atoms, 8 k-points, spin-polarised, light settings): 11 min on 4 vCPUs (Intel Xeon).", "PBEsol+U relaxation (32 atoms, 96 k-points, spin-polarised, 6 steps): 77 s on 16 vCPUs (Intel Xeon).", "PBEsol+U single point with band energies, 2 runs (32 atoms, 216 k-points, spin-polarised): 37 s (bands at 18 k-points) and 1.7 min (bands at 120 k-points) on 16 vCPUs (Intel Xeon).", "Together these used 3.4 vCPU-hours."]}}